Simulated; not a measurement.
{"formula": "Sr2MgMoO6", "space_group": "I4/m", "property": "orbital make-up of the electronic states", "method": {"name": "r²SCAN, with Löwdin's projections of the states", "program": "our DFT code", "known_error": "In our tests on 61 crystals, our DFT code and VASP agreed within 0.05 eV on a centre and 1 point on a share nine times in ten, but another choice of orbitals often changes a share by 10 to 60% of itself, and typically moves a centre by 0.1 eV, or by 0.3 for an early metal's d and 0.7 for a metal's p."}, "notes": ["Our DFT code projects the states on free atoms' orbitals, made orthogonal by Löwdin's method, and our own script averages over energy, so counts and shares are approximate.", "A shell's centre is the mean energy of the middle 80% of its filled states, over all its element's atoms, and its marks are the means around their 10% and 90% points. Its count includes its share of the bonds, so a formally empty shell has one too.", "What a shell has below the lowest energy that is counted, as in the 2s bands of N, O and F, is left out, so its count can be short.", "Energies are from the valence-band top, and states are counted down to −12 eV. A shell may have gaps between its marks, so its centre is a mean and needn't be a level. Weight in a distant band can pull a mark far out, and the centre too.", "The shares of the highest filled and the lowest empty state are means over any states that are degenerate with them. Those within 0.3 eV can differ, since a flatter band nearby can outweigh that state.", "The rest of the states lies in shells that aren't named, such as most elements' outer s, or in no orbital, as between the atoms. Most metals' empty p shells aren't projected on, so their neighbours' counts and shares take in part of that weight.", "The empty d shell of Sr is projected on for the shares, and not for the counts.", "The d shell of Sr is wide enough to take in part of the neighbours' states, so its weight in the filled states can be too high.", "The remaining notes are on the crystal's structure and ground state.", "A measured crystal that otherwise matches it is reported with a distortion to a lower symmetry, which the calculated one lacks.", "The gap in r²SCAN is typically 20 to 30% too narrow, by our tests."], "structure": {"cell": {"a": 5.559, "c": 7.96}, "sites": [["Sr", "4d", 0, 0.5, 0.25], ["Mg", "2a", 0, 0, 0], ["Mo", "2b", 0, 0, 0.5], ["O", "4e", 0, 0, 0.259], ["O", "8h", 0.2238, 0.2946, 0]], "relaxed_in": "r²SCAN", "starting_structure": "a calculated one from the Materials Project"}, "values": {"filled_shells": {"Mo 4d": {"electrons_per_atom": 3.3, "centre_eV": -4.21, "lower_mark_eV": -4.9, "upper_mark_eV": -3.4}, "O 2p": {"electrons_per_atom": 5.1, "centre_eV": -2.02, "lower_mark_eV": -4.4, "upper_mark_eV": -0.4}}, "shares_within_0.3_eV_of_the_valence_band_top_percent": {"O 2p": 97, "Sr 4d": 2, "the rest": 1}, "shares_within_0.3_eV_of_the_conduction_band_bottom_percent": {"Mo 4d": 62, "O 2p": 25, "Sr 4d": 7, "the rest": 5}, "shares_of_the_highest_filled_state_percent": {"O 2p": 98, "Sr 4d": 2, "the rest": 1}, "shares_of_the_lowest_empty_state_percent": {"Mo 4d": 67, "O 2p": 18, "Sr 4d": 9, "the rest": 5}}, "ground_state": {"method": "r²SCAN", "program": "our DFT code", "energy_above_hull_meV_per_atom": 0, "magnetic_order": "none"}, "run_times": {"this_property": ["Our DFT code, r²SCAN single point with density of states, 2 runs (10 atoms, 7×7×7 k-mesh, 14×14×14 k-mesh for the density of states): 9 to 15 s each on 16 vCPUs (AMD EPYC).", "Of these, the runs added for the analysis of the shells used 4.0 vCPU-minutes.", "Of these, the runs added for the analysis of the band edges used 2.4 vCPU-minutes."]}}